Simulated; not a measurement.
{"film": "amorphous In–Ga–Zn oxide (In:Ga:Zn = 1:2:1)", "defect": "two H in an oxygen vacancy", "method": "Plane-wave PAW DFT in VASP 6.6.1, with the potentials In_d, Ga_d_GW, Zn, O and H, at 450 eV, in a periodic amorphous cell of about 72 metal atoms, made self-consistent at the one k-point (¼, ¼, ¼). Each run begins with a rough one in PBEsol, which in a charged cell gives a BRMIX warning, as it starts from neutral atoms. Every run is a single point at a structure that r²SCAN relaxed in our DFT code, in a cell that a learned potential had quenched. A defect's structure is a minimum from a search about one site. It needn't be the lowest there, nor its charge the stable one. The cell has one defect for about 100 O, and a uniform background cancels any charge. Its O are matched to the perfect film's by the least movement, which also names any vacant site, and a distance from the defect is from the nearest of that site and its H. r²SCAN and LAK are meta-GGAs, and HSE06 is a screened hybrid. A quadrupole coupling, as NMR sees it, is C_Q = eQV_zz/h, where V_zz is the largest principal value in size of the electric field gradient at the nucleus, with the atoms at rest and no spin. η is that tensor's asymmetry, from 0 to 1, and near 1 the sign of C_Q means little. Q is 2.85783 for ²H, −25.58 for ¹⁷O, 772 for ¹¹⁵In, 107 for ⁷¹Ga and 122 for ⁶⁷Zn, in mb (Pyykkö, Mol. Phys. 116, 1328, 2018), the last good to 8%. The cores are frozen, so their polarisation is left out. The atoms described are any H, any hydroxyl's O, the nearest metal to any H on metal and, where electrons are trapped, the nearby metal or pair of metals whose spheres gain most s electrons in r²SCAN. Beside an H, those must also match the metals that hold the electrons in our DFT code. If that leaves no O or no metal, the most changed one is added, which is that within 4 Å whose 1s level the defect moves most, up or down. In, Ga and Zn count as bonded to O within 2.65, 2.35 and 2.5 Å, and to H within 2.45, 2.2 and 2.25, and H to O within 1.3.", "film's_making": "The film is modelled by 8 cubic, periodic and stoichiometric cells of 171 atoms, with no surface and no hydrogen of their own. A learned potential cooled each from a melt, at 10 K/ps from 1,900 to 700 K, at no pressure. r²SCAN relaxed the cells to zero pressure, though a cube keeps a shear stress of about 1 GPa, and aged them: it put a vacancy (neutral, and +2) or a proton at each O, or a hydride beside each metal atom, relaxed, undid that and relaxed again, and kept any form that was over 0.04 eV lower with no O–O or metal–metal bond. A wider search can still find lower ones. A sputtered or ALD film isn't made so, and its structure may differ.", "known_errors": "Against PySCF's r²SCAN with all electrons in 11 small molecules, the gradients at In, Ga and Zn were on average 10 to 12% too small with the usual potentials, and 2 to 4% with semicore ones, which free the next s and p shells. With either they were about 4% too small at O, and 3% too large at H. In four cells of amorphous InGaZnO₄, semicore potentials raised In's by 10%, Ga's by 9% and Zn's by 4%. No value here is corrected for that. In five defects' cells with the usual potentials, a cutoff of 600 eV or four k-points moved an element's in r²SCAN by under 1% on average. No larger cell was tried, and no second code has repeated a film.", "lab_check": "Against seven measured couplings of Zn, Ga and O in crystalline oxides and hydroxides, r²SCAN's median miss was 20%, which misses our bar of 15%, LAK's 20% and HSE06's 18%. r²SCAN's were 20 to 26% too small at three Ga, 43% at the one Zn, and up to 17% too large at three O. With semicore potentials, which we tried afterwards, its median miss was 18%. We found none at In or H, or in a film.", "series": "Quadrupole couplings: pairs of H in oxygen vacancies in amorphous In–Ga–Zn oxide (In:Ga:Zn = 1:2:1)", "cell": {"name": "cell 4, site 90", "atoms_with_no_defect": "In18 Ga36 Zn18 O99", "side_Å": 12.97, "film's_density_g/cm³": 5.66}, "charge": "+2", "hydrogen_is": "one H on metal and a hydroxyl", "metals_about_the_vacant_site_in_the_perfect_film": "GaZn3", "atoms_within_4_Å_of_the_defect_or_described_below,_by_their_numbers_in_this_cell,_xyz_in_Å": "the vacant site: -0.59 -0.44 0.09; H 170: 0.00 0.00 0.00; H 171: -2.50 -1.49 3.07; O 125: -2.39 -0.87 3.88; O 142: -2.94 -2.31 1.98; Zn 67: 0.52 -0.25 1.61; Zn 61: -1.15 1.24 -0.30; Zn 59: -0.06 -1.93 -1.23; O 92: -1.72 -2.36 -0.42; Ga 42: -1.91 -1.87 5.31; O 74: -2.54 0.47 1.14; Ga 44: -2.86 -1.21 0.44; Ga 51: -4.72 -2.38 2.57; In 6: -2.09 1.09 3.24; O 144: -1.96 0.70 -1.97; O 121: 2.37 -0.80 1.44; O 73: 0.24 -2.09 2.33; O 156: -0.16 1.22 2.63; O 132: 0.77 -1.00 -2.63; O 152: -2.34 -3.66 5.02; In 3: -1.07 -3.56 1.40; O 137: -5.55 -1.05 3.52; O 118: 0.72 -3.31 0.05; O 88: 1.24 2.93 -0.49; O 72: -1.66 2.98 0.27; O 83: -0.13 -1.95 5.54; Ga 23: 2.07 -2.63 1.28; O 166: -4.02 -0.72 -0.90; In 9: -0.70 0.21 -3.54; O 169: -2.39 1.41 5.32; O 105: -5.36 -2.66 0.85; O 91: -5.52 -3.79 3.46; O 93: -2.74 -1.57 -6.04; Ga 52: 2.62 2.78 0.72; O 107: -1.96 -1.66 -3.37; O 99: 0.08 2.34 -3.17; O 150: 3.73 1.38 0.16; O 126: -0.40 -4.87 2.89; Ga 39: 1.63 2.82 -2.32", "nuclei": [{"nucleus": "²H of atom 170", "is": "an H on metal", "neighbours_(and_how_many_O_each_metal_has)": "Zn at 1.71 Å (3 O), Zn at 1.71 Å (3 O); nearest O at 2.83 and 2.86 Å", "C_Q_MHz": {"r²SCAN": 0.046, "LAK": 0.047, "HSE06": 0.047}, "η": {"r²SCAN": 0.75, "LAK": 0.75, "HSE06": 0.76}}, {"nucleus": "²H of atom 171", "is": "a hydroxyl's H", "neighbours_(and_how_many_O_each_metal_has)": "nearest O at 1.025 and 1.43 Å; its O has Ga at 1.81 Å (4 O), In at 2.09 Å (5 O)", "C_Q_MHz": {"r²SCAN": 0.137, "LAK": 0.132, "HSE06": 0.137}, "η": {"r²SCAN": 0.15, "LAK": 0.15, "HSE06": 0.15}}, {"nucleus": "¹⁷O of atom 125", "is": "a hydroxyl's O", "neighbours_(and_how_many_O_each_metal_has)": "Ga at 1.81 Å (4 O), In at 2.09 Å (5 O); H at 1.025 Å", "from_the_defect_Å": 1.02, "in_the_perfect_film": "Ga at 1.80 Å (4 O), Ga at 2.02 Å (5 O), In at 2.09 Å (5 O)", "moved_from_there_Å": 0.62, "in_the_perfect_film_in_r²SCAN": {"C_Q_MHz": 6.67, "η": 0.22}, "C_Q_MHz": {"r²SCAN": 6.07, "LAK": 5.78, "HSE06": 6.29}, "η": {"r²SCAN": 0.26, "LAK": 0.26, "HSE06": 0.26}}, {"nucleus": "⁶⁷Zn of atom 67", "is": "the nearest metal to an H on metal", "neighbours": "O at 1.91, 1.94 and 2.00 Å; H at 1.71 Å; nearest metal Ga at 2.86 Å", "from_the_defect_Å": 1.71, "in_the_perfect_film": "O at 1.91, 1.94, 1.97 and 1.99 Å; nearest metal Ga at 2.85 Å", "moved_from_there_Å": 0.15, "in_the_perfect_film_in_r²SCAN": {"C_Q_MHz": 17.5, "η": 0.57}, "C_Q_MHz": {"r²SCAN": -17.1, "LAK": -17.1, "HSE06": -17.6}, "η": {"r²SCAN": 0.78, "LAK": 0.8, "HSE06": 0.78}}], "other_atoms_within_4_Å": {"columns": "the atom (and its neighbours), its distance from the defect in Å, C_Q in MHz in the perfect film in r²SCAN, the same here in r²SCAN, LAK and HSE06, and η here in r²SCAN", "rows": ["O 142 (InGa2) 1.43 6.71 4.48 4.25 4.63 0.38", "Zn 61 (3 O and 1 H, was 4 O) 1.71 39.6 26.2 26.9 27.2 0.75", "Zn 59 (3 O, was 4 O) 2.06 -26.4 39.8 40.6 -41.5 0.99", "O 92 (InGaZn2) 2.28 2.02 -2.38 -2.35 -2.43 0.79", "Ga 42 (4 O) 2.35 -21.9 12.9 12.8 13.1 0.56", "O 74 (InGa2Zn) 2.40 3.93 -3.13 -3.01 -3.24 0.61", "Ga 44 (4 O, was 5 O) 2.42 11.9 28.0 28.1 28.7 0.17", "Ga 51 (4 O, was 5 O) 2.45 -13.8 13.9 13.9 14.6 0.84", "In 6 (5 O) 2.62 -104 181 178 191 0.36", "O 144 (InZn2) 2.71 4.28 4.19 3.97 4.31 0.36", "O 121 (Ga2Zn) 2.89 5.24 5.44 5.01 5.65 0.55", "O 73 (In2GaZn) 2.91 -2.00 2.68 2.44 2.81 0.80", "O 156 (InGaZn) 2.91 5.02 4.91 4.47 5.16 0.07", "O 132 (In2Zn) 2.92 5.81 5.82 5.35 6.06 0.23", "O 152 (Ga2Zn) 2.92 5.57 4.95 4.64 5.11 0.18", "In 3 (6 O) 3.02 133 256 252 271 0.32", "O 137 (Ga2Zn) 3.11 5.62 -5.31 -4.99 -5.52 0.78", "O 118 (InGa2Zn) 3.15 1.13 1.43 1.41 1.37 0.12", "O 88 (Ga2Zn) 3.22 5.09 5.02 4.65 5.19 0.72", "O 72 (GaZn2) 3.42 3.26 3.01 2.85 3.12 0.91", "O 83 (InGa2) 3.46 -3.81 3.42 3.20 3.58 0.79", "Ga 23 (5 O) 3.58 9.3 11.5 11.5 11.9 0.80", "O 166 (InGa2) 3.58 5.89 5.46 5.20 5.61 0.45", "In 9 (6 O) 3.61 -206 -203 -203 -216 0.89", "O 169 (In2Ga) 3.68 6.13 5.96 5.61 6.16 0.56", "O 105 (InGa2) 3.80 6.37 5.34 4.99 5.55 0.65", "O 91 (Ga2Zn, was Ga3Zn) 3.81 -3.17 -3.42 -3.21 -3.57 0.78", "O 93 (Ga3) 3.87 6.04 6.26 5.93 6.44 0.37", "Ga 52 (4 O) 3.89 11.8 13.2 13.1 13.6 0.57", "O 107 (InGa2) 3.91 5.28 4.47 4.20 4.63 0.49", "O 99 (InGa2) 3.94 6.37 6.41 6.04 6.63 0.31", "O 150 (Ga3) 3.98 5.76 5.74 5.30 5.99 0.33", "O 126 (InGaZn) 3.99 3.93 4.12 3.71 4.33 0.63", "Ga 39 (4 O) 4.00 11.5 10.8 10.7 11.1 0.63"]}, "run_times": ["r²SCAN ground state, with core levels and field gradients, in VASP, 2 runs (171 to 172 atoms): 659 to 1,137 s each on 16 vCPUs (AMD EPYC, Intel Xeon).", "LAK ground state, with core levels and field gradients, in VASP (172 atoms): 1,011 s on 16 vCPUs (AMD EPYC).", "HSE06 ground state, with core levels and field gradients, in VASP (172 atoms): 3,375 s on 16 vCPUs (Intel Xeon)."]}